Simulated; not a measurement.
{"formula": "CoO", "space_group": "R-3m", "property": "relaxed structure and ground state", "method": {"name": "AM05", "program": "VASP 6.6.1", "in_general": "The crystal is relaxed with density functional theory in VASP, a plane-wave PAW code, using AM05, a GGA functional, with spin. DFT starts from a learned potential's guess (PET-MAD or PET-OMat) where that lies near the starting structure, and from the starting structure too where the guess goes far. A few collinear magnetic orders are tried wherever a moment survives, and the relaxation keeps the starting symmetry unless such an order lowers it. All this is at 0 K, for perfectly ordered crystals, without zero-point energy, spin–orbit coupling, a Hubbard U or long-range dispersion forces. VASP gives the energies, forces and stresses, and our own optimiser moves the atoms and the cell, with the stress corrected for the finite cutoff.", "caveats": ["The ground state's runs didn't search the filling of the open d or f shell, so a state of lower energy, perhaps with a gap, may have been missed."]}, "values": {"volume_Å3_per_atom": 8.71, "density_g_per_cm3": 7.14, "band_gap_eV": 0.0, "magnetic_order": "antiferromagnetic", "net_spin_moment_μB_per_formula_unit": 0.0, "largest_atomic_spin_moment_μB": 2.25}, "structure": {"cell": {"a": 2.741, "c": 8.031}, "sites": [["Co", "3a", 0, 0, 0], ["O", "3b", 0, 0, 0.5]], "relaxed_in": "AM05", "starting_structure": "a measured one from the Crystallography Open Database", "before_relaxation": {"space_group": "Fm-3m", "cell": {"a": 4.263}, "sites": [["Co", "4a", 0, 0, 0], ["O", "4b", 0.5, 0.5, 0.5]]}}, "measured": ["The calculation began from the structure of COD 1533087 (Sasaki et al., Proceedings of the Japan Academy Series B, 1979, doi:10.2183/pjab.55.43)."], "notes_on_the_results": {"notes": ["Relaxed CoO: space group R-3m, 2 atoms in the primitive cell, 8.71 Å³ per atom, 7.14 g/cm³", "The crystal began in space group Fm-3m with 2 atoms in the primitive cell, and lost some of that symmetry.", "Neighbours: Co has 6 O at 2.07 Å and 6 Co at 2.74 Å [CoO₆ octahedron, angles 83 to 97°]. O has 6 Co at 2.07 Å.", "Elemental O couldn't be calculated in AM05, so there is no formation energy.", "Magnetism: antiferromagnetic, with no net moment. Spins are parallel out to 2.74 Å, and opposed in all of the Co–Co pairs at 3.11 Å and in all at 4.15 Å. The spins form alternating (001) layers, 2.7 Å apart. In the usual cubic axes of the undistorted crystal, they are (111) layers. The pairs that O bridges at over 140° are Co–O–Co at 4.15 Å (180°), all opposed. The moments within atomic spheres, whose radii are about 0.4 of each atom's shortest bond and so grow with it, are Co ±2.25 μB.", "This is the lowest state found from 15 collinear starts. On the structure to which parallel spins first relaxed, rougher runs with fewer k-points give the states these energies in meV per Co, by the share of Co–Co pairs that are opposed: this order (half at 2.95 Å and all at 4.17 Å), −163; 1/4 at 2.95 Å and half at 4.17 Å, −103; 1/3 at 2.95 Å and 1/3 at 4.17 Å, −21; parallel, 0. With each relaxed and with the full k-points, this state lies 256 meV per Co below parallel spins. The list leaves out further states, from +23 up.", "Parallel spins gain 31 meV per Co on leaving the crystal's symmetry, under which the electrons share a degenerate level's orbitals equally. That comes from filling some of those orbitals rather than others, together with the distortion, and mostly from the filling if the atoms hardly move. The comparison of the orders allows for it.", "Band gap (AM05): none, so it is a metal. The density of states at the Fermi level, averaged over about 0.1 eV, is 0.77 per eV per atom."]}, "run_times": {"this_calculation": ["VASP, AM05 single point, 20 runs (light settings): from 7 s (2 atoms, 9×9×9 k-mesh) to 49 s (8 atoms, 256 k-points, spin-polarised) on 16 vCPUs, summing to 6.5 min.", "The learned potential PET-OMat, finite-difference Hessian to precondition DFT's relaxation, 7 runs: from 7 s to 9 s (both of those: 4 atoms) on 4 vCPUs (AMD EPYC), summing to 56 s.", "VASP, AM05 relaxation, 7 runs (spin-polarised): from 46 s (2 atoms, 13×13×13 k-mesh, 3 steps) to 6.2 min (4 atoms, 3,200 k-points, 5 steps) on 16 vCPUs (AMD EPYC), summing to 16 min.", "VASP, AM05 single point with band energies (4 atoms, 3,200 k-points, bands at 319 k-points, spin-polarised): 95 s on 16 vCPUs (AMD EPYC).", "Together these used 6.4 vCPU-hours."]}}